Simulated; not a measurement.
{"formula": "La12Ni6Ga", "space_group": "Im-3", "property": "relaxed structure and formation energy", "method": {"name": "r²SCAN", "program": "dft", "known_error": "On alloys and other crystals with few anions or none in our tests, it missed measured formation enthalpies by 0.05 eV per atom and volumes by 1.5% on average. Its competing phases and elements may have used any of our builds. Put on one zero, their energies agreed within 0.13 meV per atom in nine of ten, but about one magnetic run in fifty ended in another state."}, "notes": ["A learned potential took the relaxation's first steps, and DFT finished it. No distortion of lower symmetry was looked for, except any that an order of spins or orbitals brings, so the crystal may be unstable against one.", "The hull is built from a list of measured and predicted phases of these elements, in the same method. Most of those were relaxed by a learned potential and then loosely by DFT, which in a few left the potential's cell as it was.", "In our tests the cohesive energies of 22 transition metals missed by 0.4 eV per atom on average, and a compound carries its elements' errors in proportion.", "The states at the Fermi level are averaged over about 0.1 eV.", "The formation energy is relative to double hcp La, ferromagnetic fcc Ni and α-Ga.", "Our list of phases has no other structure of this formula, so none was compared."], "values": {"formation_energy_eV_per_atom": -0.27, "energy_above_hull_meV_per_atom": 0, "cohesive_energy_eV_per_atom": 4.37, "band_gap_eV": 0.0, "states_at_fermi_level_per_eV_per_atom": 0.96, "unenhanced_sommerfeld_coefficient_mJ_per_K2_per_mol_of_atoms": 2.25, "density_g_per_cm3": 6.62, "volume_Å3_per_atom": 27.57, "magnetic_order": "none", "dimensions_of_bonding": 3, "is_polar": false, "nearest_neighbours_Å": {"Ni–Ni": 2.57, "La–Ni": 2.75, "La–Ga": 3.64}, "neighbours": {"La": "3 Ni (1 at 2.75 and 2 at 2.96 Å), 1 Ga at 3.64 Å and 10 La at 3.67 to 3.88 Å [1 more Ni at 3.74 Å]", "Ni": "1 Ni at 2.57 Å and 6 La (2 at 2.75 and 4 at 2.96 Å)", "Ga": "12 La at 3.64 Å [icosahedron]"}, "lowest_mixture_of_other_formulas": [{"formula": "La7Ni3", "space_group": "P6_3mc", "share_of_atoms": 0.658, "formation_energy_eV_per_atom": -0.2, "structure_is_from": "the Materials Project"}, {"formula": "La5Ni2Ga3", "space_group": "Cmcm", "share_of_atoms": 0.175, "formation_energy_eV_per_atom": -0.533, "structure_is_by_analogy": true}, {"formula": "LaNi", "space_group": "Cmcm", "share_of_atoms": 0.167, "formation_energy_eV_per_atom": -0.264, "structure_is_from": "the Materials Project"}], "energy_above_that_mixture_meV_per_atom": -1}, "structure": {"cell": {"a": 10.156}, "sites": [["La", "24g", 0, 0.1807, 0.3092], ["Ni", "12e", 0.1265, 0, 0.5], ["Ga", "2a", 0, 0, 0]], "relaxed_in": "r²SCAN", "before_relaxation": {"source": "a calculated one from the Alexandria database", "space_group": "Im-3", "cell": {"a": 10.178}, "sites": [["La", "24g", 0, 0.1808, 0.3081], ["Ni", "12e", 0.126, 0, 0.5], ["Ga", "2a", 0, 0, 0]]}}, "notes_on_the_results": {"notes": ["The relaxed crystal is itself among the listed phases, one from Alexandria.", "No lower state came from starting with parallel or opposed spins."]}, "run_times": {"relaxation_and_ground_state": ["The learned potential PET-OMat, first guess at the structure, which DFT may not use (19 atoms): 11 s on 4 vCPUs (Intel Xeon).", "r²SCAN single point, 12 runs: from 16 s (19 atoms, 4×4×4 k-mesh, light settings) to 2.5 min (19 atoms, 4×4×4 k-mesh, spin-polarised, light settings) on 4 vCPUs, summing to 11 min.", "r²SCAN single point, 5 runs (spin-polarised, light settings): from 14 s to 96 s (both of those: 19 atoms, 4×4×4 k-mesh) on 16 vCPUs, summing to 2.8 min.", "r²SCAN relaxation (19 atoms, 5×5×5 k-mesh, 4 steps): 25 s on 4 vCPUs (AMD EPYC 9R45).", "r²SCAN single point with band energies (19 atoms, 5×5×5 k-mesh, bands at 35 k-points): 3 s on one H100 GPU.", "Together these used 89 vCPU-minutes and 3 s of an H100."]}}